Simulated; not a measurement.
{"material": "amorphous Y₀.₇Ta₀.₃O₁.₈ on 4H-SiC", "family": "amorphous insulators on GaN and silicon carbide", "design": {"channel": "4H-SiC", "host": "Y", "guest": "Ta", "share": 0.3, "nitrogen": 0}, "what": "one cell of amorphous Y₀.₇Ta₀.₃O₁.₈", "formula": "Ta11Y25O65", "method": "Quenched from the melt with the learned potential PET-MAD, which also gave the vibrations, and relaxed with its cell in r²SCAN (our DFT code). The gap with vibrations is from one snapshot, so its difference from the gap at rest is noisy. A gap is at Γ. It passes over one filled level for every 20 anions, and up to as many empty ones that are spread over fewer than ten atoms. The optical permittivity is from r²SCAN in VASP.", "check_against_measurements": {"summary": "Barriers for holes were compared with 18 photoemission values from three groups, mostly of simple oxides on GaN. A change of insulator within one group's values was 0.63 eV off, against 1.03 eV for predicting no change, but among the metal oxides alone it was hardly better than predicting no change. Barriers for electrons failed the same check (1.6 eV off, no better than no change), and oxynitrides, the interface's own dipole and the other properties are unchecked.", "properties": {"barrier for holes": {"bar": "missed, with an error in a change of 0.63 eV, where 0.5 was allowed and predicting no change gives 1.03", "least_change_taken_as_resolved": "0.65 eV"}}, "failed": {"barrier for electrons": "an error in a change of 1.63 eV, against a bar of 0.50 and 1.60 for predicting no change"}}, "known_limit": "Against 12 measured cases on GaN and SiC, ten of this method's conduction edges were within about 0.8 eV, as often high as low. MgO's was about 3 eV too low, and that of an oxide of Al and Ti 1.5 eV too high. So a change in the barrier for electrons between insulators was no better than predicting none.", "caveats": ["By our own rule, a cell is partly crystallised if its cations' strongest Bragg peak is over half a perfect crystal's. Glassy ones have 0.15 to 0.4 of it, and some lie between.", "The hybrid's gaps of these glasses can miss those of real films by about 2 eV either way. Silica's is 9.9 eV against a measured 8.9 (Afanas'ev and Stesmans, 2000), and MgO's barriers on GaN are 2.3 eV for holes and 0.1 for electrons, against a measured 1.2 and 2.8 (Supardan and colleagues, 2019)."], "quench_ps": 13.8, "partly_crystallised": false, "density_g_cm3": 6.089, "optical_permittivity_zz": 3.873, "gap_ev": {"r2scan": 4.36, "hse06": 5.435, "dielectric_dependent_pbe0": 6.278, "dielectric_dependent_pbe0_with_vibrations": 6.143}, "cations": {"Ta": {"anions_around": 5.636, "median_bond_angstrom": 1.968}, "Y": {"anions_around": 7.0, "median_bond_angstrom": 2.33}}, "largest_force_left_ev_angstrom": 0.047, "structure_from_learned_potential": {"lattice_angstrom": [[11.358, 0.0, 0.0], [0.0, 11.358, 0.0], [0.0, 0.0, 11.358]], "sites_fractional": [["O", 0.5713, 0.8517, 0.524], ["O", 0.0508, 0.2381, 0.6339], ["O", 0.5737, 0.1689, 0.1386], ["O", 0.0339, 0.7614, 0.9716], ["Y", 0.2916, 0.6982, 0.5415], ["O", 0.4997, 0.9677, 0.9826], ["O", 0.2391, 0.6599, 0.2313], ["O", 0.8206, 0.7532, 0.6378], ["O", 0.067, 0.8206, 0.2155], ["Ta", 0.5116, 0.1434, 0.9935], ["Ta", 0.1947, 0.9172, 0.6915], ["O", 0.1714, 0.0314, 0.322], ["O", 0.6942, 0.7197, 0.8772], ["Ta", 0.8948, 0.1985, 0.5969], ["O", 0.4904, 0.5345, 0.9487], ["O", 0.8273, 0.5805, 0.9987], ["Ta", 0.9727, 0.4194, 0.1858], ["O", 0.9648, 0.3376, 0.8379], ["O", 0.1865, 0.8064, 0.4089], ["O", 0.4058, 0.4724, 0.1499], ["Y", 0.4445, 0.6565, 0.1266], ["Y", 0.0922, 0.1609, 0.8213], ["O", 0.3598, 0.9028, 0.7961], ["Y", 0.8388, 0.9375, 0.6768], ["O", 0.2282, 0.0952, 0.669], ["Y", 0.8461, 0.2208, 0.9499], ["Y", 0.5923, 0.3046, 0.7701], ["Y", 0.2754, 0.1085, 0.461], ["O", 0.8703, 0.0544, 0.5178], ["O", 0.2577, 0.5428, 0.9549], ["Y", 0.6921, 0.9232, 0.9362], ["O", 0.4522, 0.8122, 0.2731], ["O", 0.8733, 0.8818, 0.8565], ["Y", 0.3119, 0.3896, 0.3066], ["Ta", 0.3155, 0.9409, 0.954], ["O", 0.6477, 0.5464, 0.5086], ["Ta", 0.6557, 0.5526, 0.9393], ["Y", 0.4812, 0.9939, 0.6559], ["Y", 0.9791, 0.9462, 0.0677], ["Y", 0.306, 0.2919, 0.6798], ["O", 0.6503, 0.9217, 0.74], ["Y", 0.1389, 0.6441, 0.0704], ["O", 0.6472, 0.1473, 0.8964], ["O", 0.3366, 0.1108, 0.9951], ["Y", 0.0817, 0.3966, 0.5094], ["Y", 0.0102, 0.9444, 0.3958], ["Y", 0.1907, 0.151, 0.1458], ["Y", 0.2592, 0.8679, 0.2385], ["O", 0.7153, 0.3888, 0.9197], ["O", 0.2369, 0.3165, 0.865], ["O", 0.4704, 0.3033, 0.9412], ["O", 0.9578, 0.6109, 0.7983], ["O", 0.1217, 0.5899, 0.4666], ["O", 0.0352, 0.1352, 0.0018], ["O", 0.6389, 0.0076, 0.3071], ["O", 0.9997, 0.6037, 0.2103], ["O", 0.0944, 0.3816, 0.2918], ["O", 0.2531, 0.2986, 0.4869], ["O", 0.6292, 0.6295, 0.1003], ["O", 0.833, 0.4791, 0.2676], ["Y", 0.8411, 0.4566, 0.7456], ["Ta", 0.4902, 0.4979, 0.5209], ["O", 0.9205, 0.2896, 0.4578], ["O", 0.7088, 0.2474, 0.352], ["Y", 0.1124, 0.4653, 0.8413], ["O", 0.76, 0.2982, 0.6457], ["O", 0.4591, 0.6424, 0.6155], ["O", 0.1963, 0.9682, 0.0844], ["O", 0.3128, 0.9038, 0.5714], ["O", 0.4985, 0.3724, 0.4022], ["O", 0.8021, 0.051, 0.0399], ["O", 0.4598, 0.082, 0.4814], ["O", 0.3397, 0.1966, 0.2819], ["O", 0.7001, 0.7588, 0.3231], ["O", 0.8933, 0.118, 0.7579], ["O", 0.0468, 0.4662, 0.0456], ["O", 0.3285, 0.7941, 0.0389], ["O", 0.1803, 0.4537, 0.6683], ["O", 0.6625, 0.5341, 0.7635], ["Ta", 0.3479, 0.4084, 0.0008], ["Y", 0.9902, 0.6775, 0.6048], ["O", 0.4663, 0.3979, 0.6524], ["O", 0.0443, 0.9254, 0.6135], ["O", 0.9548, 0.7531, 0.416], ["O", 0.2504, 0.3286, 0.1046], ["Y", 0.5305, 0.187, 0.3398], ["O", 0.1624, 0.9666, 0.8575], ["Y", 0.7975, 0.6629, 0.1906], ["Ta", 0.8838, 0.7212, 0.9139], ["Y", 0.6376, 0.7131, 0.6692], ["Ta", 0.0855, 0.6873, 0.3339], ["O", 0.3604, 0.5509, 0.4268], ["O", 0.825, 0.8065, 0.0629], ["O", 0.4662, 0.1705, 0.7308], ["O", 0.915, 0.4985, 0.5746], ["Ta", 0.5863, 0.8632, 0.3614], ["O", 0.1712, 0.7464, 0.6853], ["O", 0.8889, 0.2836, 0.1365], ["Y", 0.7832, 0.1268, 0.224], ["Y", 0.7661, 0.4064, 0.4326], ["O", 0.9332, 0.0206, 0.2449]]}, "structure_after_r2scan": {"lattice_angstrom": [[11.465, -0.189, -0.229], [-0.189, 11.395, -0.132], [-0.229, -0.132, 10.975]], "sites_fractional": [["O", 0.62, 0.8587, 0.5301], ["O", 0.0539, 0.2558, 0.6527], ["O", 0.5513, 0.2005, 0.1297], ["O", 0.032, 0.7798, 0.9734], ["Y", 0.2869, 0.6824, 0.5416], ["O", 0.4958, 0.9725, 0.0014], ["O", 0.2226, 0.6703, 0.2267], ["O", 0.8362, 0.7351, 0.7118], ["O", 0.0537, 0.8387, 0.2286], ["Ta", 0.5013, 0.1482, 0.98], ["Ta", 0.2011, 0.9127, 0.6897], ["O", 0.1837, 0.0234, 0.3507], ["O", 0.6441, 0.7187, 0.8872], ["Ta", 0.8985, 0.2073, 0.6066], ["O", 0.4773, 0.5257, 0.9491], ["O", 0.8193, 0.5863, 0.9572], ["Ta", 0.9753, 0.4275, 0.1795], ["O", 0.9443, 0.3372, 0.8432], ["O", 0.1811, 0.8007, 0.4185], ["O", 0.3935, 0.4764, 0.1529], ["Y", 0.4473, 0.655, 0.1312], ["Y", 0.102, 0.1478, 0.8314], ["O", 0.3635, 0.9026, 0.7944], ["Y", 0.8385, 0.9382, 0.6819], ["O", 0.2125, 0.0858, 0.6645], ["Y", 0.8361, 0.2134, 0.9456], ["Y", 0.5904, 0.3033, 0.7509], ["Y", 0.3066, 0.1026, 0.4756], ["O", 0.8743, 0.0597, 0.5211], ["O", 0.2516, 0.5287, 0.9468], ["Y", 0.6837, 0.9146, 0.9541], ["O", 0.4543, 0.8104, 0.2787], ["O", 0.8689, 0.9025, 0.8741], ["Y", 0.3151, 0.3759, 0.3038], ["Ta", 0.3183, 0.9383, 0.958], ["O", 0.6489, 0.5522, 0.5003], ["Ta", 0.6394, 0.5507, 0.9376], ["Y", 0.4972, 0.9782, 0.6493], ["Y", 0.9685, 0.9498, 0.0705], ["Y", 0.3031, 0.3005, 0.6786], ["O", 0.6546, 0.9179, 0.7532], ["Y", 0.1409, 0.6473, 0.047], ["O", 0.6314, 0.146, 0.8777], ["O", 0.336, 0.109, 0.9489], ["Y", 0.0855, 0.3955, 0.5028], ["Y", 0.0186, 0.946, 0.4048], ["Y", 0.161, 0.1462, 0.1833], ["Y", 0.2659, 0.8685, 0.2513], ["O", 0.7002, 0.3872, 0.9164], ["O", 0.2248, 0.3078, 0.8613], ["O", 0.454, 0.3005, 0.9086], ["O", 0.9915, 0.6103, 0.8139], ["O", 0.1102, 0.5878, 0.4589], ["O", 0.0322, 0.1273, 0.0074], ["O", 0.6563, 0.0221, 0.2908], ["O", 0.9943, 0.6138, 0.1849], ["O", 0.0966, 0.3761, 0.2837], ["O", 0.2458, 0.2896, 0.4862], ["O", 0.6323, 0.6091, 0.1107], ["O", 0.8484, 0.4881, 0.2783], ["Y", 0.8368, 0.4716, 0.769], ["Ta", 0.4925, 0.4996, 0.5158], ["O", 0.9224, 0.2847, 0.455], ["O", 0.7074, 0.261, 0.3536], ["Y", 0.1044, 0.4496, 0.8264], ["O", 0.7617, 0.2998, 0.6447], ["O", 0.4639, 0.6519, 0.6068], ["O", 0.2198, 0.9831, 0.1006], ["O", 0.3217, 0.9024, 0.571], ["O", 0.4956, 0.3653, 0.4047], ["O", 0.7938, 0.0552, 0.0597], ["O", 0.4802, 0.0227, 0.4382], ["O", 0.3425, 0.1856, 0.2934], ["O", 0.6955, 0.7865, 0.3059], ["O", 0.8965, 0.1138, 0.7613], ["O", 0.0513, 0.4622, 0.0377], ["O", 0.3232, 0.7872, 0.0404], ["O", 0.1977, 0.4649, 0.6596], ["O", 0.6535, 0.5293, 0.7545], ["Ta", 0.3408, 0.3994, 0.996], ["Y", 0.9993, 0.678, 0.613], ["O", 0.4616, 0.4085, 0.6523], ["O", 0.036, 0.9023, 0.6206], ["O", 0.9434, 0.747, 0.4156], ["O", 0.2586, 0.3048, 0.1037], ["Y", 0.5374, 0.1822, 0.3282], ["O", 0.1655, 0.9533, 0.8597], ["Y", 0.7961, 0.67, 0.2028], ["Ta", 0.8887, 0.732, 0.8978], ["Y", 0.6354, 0.7118, 0.6798], ["Ta", 0.0749, 0.6918, 0.3269], ["O", 0.3581, 0.5426, 0.4198], ["O", 0.8209, 0.7983, 0.0585], ["O", 0.4599, 0.1664, 0.6579], ["O", 0.9202, 0.4958, 0.589], ["Ta", 0.5877, 0.8893, 0.3628], ["O", 0.1785, 0.7412, 0.6862], ["O", 0.8842, 0.2929, 0.131], ["Y", 0.8098, 0.1438, 0.2479], ["Y", 0.7753, 0.4162, 0.443], ["O", 0.9762, 0.0617, 0.2512]]}, "run_times": ["r²SCAN and HSE06 on the channel's crystal in our DFT code (8 atoms): 8 s on 16 vCPUs (Intel Xeon).", "melt, quench and vibrations of the glass with PET-MAD, 6 runs (101 atoms): 1,270 to 1,423 s each on 4 vCPUs (AMD EPYC).", "r²SCAN relaxation of the glass in our DFT code, 6 runs (101 atoms): 115 to 1,038 s each on 16 vCPUs (AMD EPYC, Intel Xeon).", "levels of the glass in our DFT code, once with HSE06 and twice with dielectric-dependent PBE0, 6 runs (101 atoms): 307 to 433 s each on 16 vCPUs (Intel Xeon).", "melt and quench of the insulator on the channel with PET-MAD, 10 runs (275 atoms): 508 to 1,639 s each on 16 vCPUs (AMD EPYC, Intel Xeon).", "r²SCAN relaxation of the stack in our DFT code, 10 runs (371 atoms): 217 to 518 s each on 16 vCPUs (Intel Xeon)."]}